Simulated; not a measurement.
{"formula": "CoPd6Cu", "space_group": "P4/mmm", "property": "band gap", "method": {"name": "HSE06, without phonons or spin–orbit coupling", "program": "dft", "known_error": "In our tests HSE06 closed several narrow gaps, of up to 0.3 eV, and an optical one of 0.75 eV. A zero can also be false where the real crystal has a lower symmetry."}, "notes": ["The remaining notes are on the crystal's structure and ground state.", "r²SCAN puts the magnetic metals Cr, Fe and Co too low in energy beside many of their compounds, so one that has been made can seem unstable, most of all where that element is among its competing phases.", "r²SCAN can give a metal moments that are too large, or that the real one lacks, and can choose the wrong order."], "caution": "The crystal's structure or ground state is in some doubt; see the notes after the results.", "structure": {"cell": {"a": 3.831, "c": 7.741}, "sites": [["Co", "1a", 0, 0, 0], ["Pd", "1c", 0.5, 0.5, 0], ["Pd", "1d", 0.5, 0.5, 0.5], ["Pd", "4i", 0, 0.5, 0.2487], ["Cu", "1b", 0, 0, 0.5]], "relaxed_in": "r²SCAN", "starting_structure": "a calculated one from the Alexandria database"}, "values": {"band_gap_eV": 0.0}, "ground_state": {"method": "r²SCAN", "program": "dft", "energy_above_hull_meV_per_atom": 24, "band_gap_eV": 0.0, "magnetic_order": "ferromagnetic", "kind_of_order_is_decided_in_this_method": false}, "notes_on_the_results": {"notes": ["Neither spin has a gap at the Fermi level in HSE06.", "The remaining notes are on the crystal's structure and ground state.", "The magnetic order is undecided, since the lowest states are too close to rank with confidence."]}, "run_times": {"this_property": ["HSE06 single point with band energies (8 atoms, 128 k-points, bands at 8 k-points, spin-polarised): 25 s on 16 vCPUs (AMD EPYC).", "HSE06 single point (8 atoms, 128 k-points, spin-polarised): 19 s on 16 vCPUs (AMD EPYC).", "Together these used 12 vCPU-minutes."]}}